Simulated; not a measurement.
{"formula": "Fe3CoB4", "space_group": "Pm", "property": "surface energy and work function", "of": {"face": "(1 0 0)", "terminations": ["half a plane of CoB, with FeB at 1.04 Å beneath it as cut", "half a plane of CoB, with FeB at 0.96 Å beneath it as cut"]}, "method": {"name": "r²SCAN on a slab", "program": "dft", "known_error": "In our r²SCAN tests on four faces of Fe and Ni, work functions were 0.25 to 1.0 eV too low, and Fe's mean surface energy matched measurement; other magnets' are untested."}, "notes": ["Those differ slightly, which adds to the error of any difference between the runs, and can by itself fail a check.", "The slab was started in the crystal's magnetic order, and no other was tried at the face.", "The surface stress is rough: in our test on one face of a metal, it went from 0.8 to 1.9 N/m with the mesh and the thickness.", "The moments are sizes, for each element's outermost atoms, however deep those lie. Each is within a sphere whose radius is about 0.4 of its atom's shortest bond, so a change in that bond at the face changes the value by that alone.", "The cut leaves half of one plane on each side, and a face that ends in a whole plane can have very different values.", "The cut breaks 28.3 Fe–B (2.12 to 2.20 Å), 22.0 Fe–Co (2.61 to 2.84 Å), 15.7 Co–B (2.09 to 2.17 Å), 12.6 Fe–Fe (2.61 Å) and 6.3 B–B (1.78 Å) bonds per nm², for the two new faces together.", "The slab's two sides differ, so its energy and stress are their means, and any pair of numbers is in the order of the terminations.", "The slab is bare and stoichiometric. A learned potential (PET-OMat) chose its cut and starting positions, from which r²SCAN relaxed it, with its middle held. A reconstruction may have been missed, and no other thickness was tried.", "The remaining notes are on the crystal's structure and ground state.", "r²SCAN puts the magnetic metals Cr, Fe and Co too low in energy beside many of their compounds, so one that has been made can seem unstable, most of all where that element is among its competing phases.", "r²SCAN can give a metal moments that are too large, or that the real one lacks, and can choose the wrong order."], "structure": {"cell": {"a": 4.012, "b": 2.949, "c": 5.389, "beta": 90.88}, "sites": [["Fe", "1a", 0, 0, 0], ["Fe", "1a", 0.2509, 0, 0.5112], ["Fe", "1b", 0.4905, 0.5, 0.8672], ["Co", "1b", 0.751, 0.5, 0.3609], ["B", "1a", 0.498, 0, 0.1586], ["B", "1a", 0.7544, 0, 0.6405], ["B", "1b", 0.2572, 0.5, 0.2259], ["B", "1b", 0.9825, 0.5, 0.715]], "relaxed_in": "r²SCAN", "starting_structure": "a calculated one from the Open Quantum Materials Database", "slab": {"atoms": 48, "thickness_A": 12.0, "surface_cell": {"a": 2.95, "b": 10.78, "gamma": 90.0}}}, "values": {"mean_surface_energy_J_per_m2": 2.66, "work_function_eV": [4.98, 4.84], "mean_tensile_surface_stress_averaged_over_directions_N_per_m": 3.0, "outer_atoms_move_out_from_slab_middle_A": [{"Co": -0.15, "B": -0.11}, {"Co": -0.13, "B": 0.02}], "moment_within_spheres_of_topmost_atoms_μB": [{"Fe": {"least": 2.26, "greatest": 2.77}}, {"Fe": 2.25}], "their_moment_within_spheres_in_the_crystal_μB": [{"Fe": 2.12}, {"Fe": 1.92}]}, "ground_state": {"method": "r²SCAN", "program": "dft", "energy_above_hull_meV_per_atom": 30, "magnetic_order": "antiferromagnetic"}, "notes_on_the_results": {"notes": ["Another cut of this face gives 2.59 J/m², as the mean of its two sides."]}, "run_times": {"this_property": ["The learned potential PET-OMat, first guess at the structure, which DFT may not use (16 atoms): 9 s on 4 vCPUs (AMD EPYC).", "The learned potential PET-OMat, screening and relaxations of candidate slabs, 4 runs: from 39 s (at most 96 atoms, 1 face) to 3.1 min (at most 96 atoms, 14 faces) on 16 vCPUs, summing to 5.4 min.", "r²SCAN relaxation in a fixed cell (96 atoms, 27 k-points, spin-polarised, cell with vacuum, 5 steps): 5.9 min on 16 vCPUs (AMD EPYC).", "r²SCAN single point (96 atoms, 56 k-points, spin-polarised, cell with vacuum): 46 min on 32 vCPUs (AMD EPYC).", "r²SCAN single point (16 atoms, 1,848 k-points, spin-polarised): 11 s on one H100 GPU.", "r²SCAN relaxation in a fixed cell, 3 runs (spin-polarised, cell with vacuum): from 39 s (16 atoms, 117 k-points, 5 steps) to 3.1 min (48 atoms, 52 k-points, 6 steps) on 16 vCPUs (AMD EPYC), summing to 5.9 min.", "r²SCAN single point, 5 runs (spin-polarised): from 40 s (16 atoms, 266 k-points, cell with vacuum) to 3.0 min (48 atoms, 114 k-points, cell with vacuum) on 16 vCPUs (AMD EPYC), summing to 7.6 min.", "Together these used 31 vCPU-hours and 11 s of an H100.", "These runs were for 4 cuts of its faces together."]}}